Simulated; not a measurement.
{"formula": "CsSmCdSe3", "space_group": "Cmcm", "property": "relaxed structure and ground state", "method": {"name": "r²SCAN+D3", "program": "our DFT code", "in_general": "The crystal is relaxed with density functional theory in our DFT code, a plane-wave PAW code, using r²SCAN+D3, with spin. That is r²SCAN, a meta-GGA functional, with the D3(BJ) correction for dispersion forces. DFT starts from a learned potential's guess (PET-MAD or PET-OMat) where that lies near the starting structure, and from the starting structure too where the guess goes far. A few collinear magnetic orders are tried wherever a moment survives, and the relaxation keeps the starting symmetry unless such an order lowers it. All this is at 0 K, for perfectly ordered crystals, without zero-point energy, spin–orbit coupling or a Hubbard U. D3 adds an attraction between pairs of atoms, whose strength goes by their elements and their numbers of neighbours. It is used with Becke–Johnson damping and without its three-body term. D4 has one, but its pair terms differ too, since they depend on charges and have other fitted numbers. In the binding between layers, chains or molecules, that difference outweighed the triples in about half of 38 crystals that we compared. For some elements the pairs' strength can change abruptly with the number of neighbours, which put steps of up to 75 meV per atom in the energies of their measured crystals as we scaled the cells. Such steps turned up with Cr, Mn, Fe, Co, Ni, Ge, Mo, Tc, Ru, Pd, In, Sn, W, Re, Tl and Pb, though seldom with some of them.", "caveats": ["Holding 4f in the core leaves false steps in formation energy. Beyond La's own error against measurement, our sesquioxides in plain r²SCAN are bound too weakly by 0.4 eV for each Pr, 0.25 for Nd and 0.1 for Sm, and too strongly by up to 0.1 for Tb to Er and 0.2 for Tm.", "The steps are smaller in alloys. The energy above competing phases mostly cancels these steps. A frozen 4f shell overstates the lanthanides' contraction. In our r²SCAN tests against measured cells, insulators' volumes were typically 2% too large with Pr or Nd and 1 to 2% too small with Dy to Tm, against 0.5% too large with Y, La or Lu.", "Our PAW files hold the 4f electrons of Sm in the core, as those of a trivalent ion, so its 4f moments and levels are left out unless a method treats that shell by name."]}, "notes": ["Sm is calculated as trivalent, with its 4f electrons held in the core, so their moment and levels are left out. Its PAW file is pslibrary's, regenerated by Quantum ESPRESSO 7.5's atomic code with an added f projector that was set by agreement with VASP.", "Holding 4f in the core leaves false steps in formation energy. Beyond La's own error against measurement, our sesquioxides in plain r²SCAN are bound too weakly by 0.4 eV for each Pr, 0.25 for Nd and 0.1 for Sm, and too strongly by up to 0.1 for Tb to Er and 0.2 for Tm. Gd's and Lu's, with 4f in the valence, are 0.15 and 0.2 too weak on that scale. The steps are smaller in alloys. The energy above competing phases mostly cancels these steps. A frozen 4f shell overstates the lanthanides' contraction. In our r²SCAN tests against measured cells, insulators' volumes were typically 2% too large with Pr or Nd and 1 to 2% too small with Dy to Tm, against 0.5% too large with Y, La or Lu."], "values": {"volume_Å3_per_atom": 31.96, "density_g_per_cm3": 5.48, "band_gap_eV": 2.61, "least_direct_gap_eV": 2.61, "magnetic_order_without_4f_moments": "none"}, "structure": {"cell": {"a": 4.308, "b": 15.849, "c": 11.235}, "sites": [["Cs", "4c", 0, 0.2573, 0.25], ["Sm", "4a", 0, 0, 0], ["Cd", "4c", 0, 0.5416, 0.25], ["Se", "4c", 0, 0.94, 0.25], ["Se", "8f", 0, 0.3777, 0.5486]], "relaxed_in": "r²SCAN+D3", "starting_structure": "a measured one from the Crystallography Open Database", "before_relaxation": {"space_group": "Cmcm", "cell": {"a": 4.3, "b": 15.779, "c": 11.201}, "sites": [["Cs", "4c", 0, 0.2575, 0.25], ["Sm", "4a", 0, 0, 0], ["Cd", "4c", 0, 0.5407, 0.25], ["Se", "4c", 0, 0.9397, 0.25], ["Se", "8f", 0, 0.3783, 0.5488]]}}, "measured": ["Measured at 153 K: a = 4.300 Å, b = 15.779 Å and c = 11.201 Å (Mitchell et al., Inorganic Chemistry, 2003; COD 4313791). The relaxed volume is 0.9% larger. In the measured cell, the relaxed fractional coordinates put every atom within 0.02 Å of its measured place."], "notes_on_the_results": {"notes": ["Relaxed CsSmCdSe₃: space group Cmcm, 12 atoms in the primitive cell, 31.96 Å³ per atom, 5.48 g/cm³", "Neighbours: Cs has 8 Se (2 at 3.61, 4 at 3.79 and 2 at 3.86 Å). Sm has 6 Se (4 at 2.95 and 2 at 2.97 Å) [SmSe₆ octahedron, angles 86 to 94°]. Cd has 4 Se (2 at 2.60 and 2 at 2.69 Å) [CdSe₄ tetrahedron, angles 106 to 121°]. Se1 has 2 Cd at 2.69 Å (106° apart), 2 Sm at 2.97 Å and 2 Cs at 3.61 Å. Se2 has 1 Cd at 2.60 Å, 2 Sm at 2.95 Å and 3 Cs (2 at 3.79 and 1 at 3.86 Å). The shortest Sm–Cd distance is 3.60 Å.", "Formation energy: −1.615 eV per atom, from bcc Cs (space group Im-3m), rhombohedral Sm (space group R-3m), hcp Cd (space group P6_3/mmc) and trigonal Se (space group P3_121).", "Magnetism: no moments survive from a start with parallel spins. Sm's 4f moment is left out, since its 4f electrons are held in the core.", "Band gap (r²SCAN+D3): 2.61 eV, direct, at Γ. The conduction bands are as low at the zone-boundary point k = (0, 1, 0), to within 0.01 eV. Here k is in the reciprocal axes of the conventional cell."]}, "run_times": {"this_calculation": ["Our DFT code, r²SCAN+D3 single point, 2 runs (12 atoms): 18 s (120 k-points) and 40 s (24 k-points, spin-polarised) on 4 vCPUs.", "Our DFT code, r²SCAN+D3 relaxation (12 atoms, 24 k-points, 6 steps): 33 s on 4 vCPUs (Intel Xeon).", "Our DFT code, r²SCAN+D3 single point with band energies (12 atoms, 24 k-points, bands at 49 k-points): 7 s on 16 vCPUs (AMD EPYC).", "Our DFT code, r²SCAN+D3 single point with band energies (12 atoms, 24 k-points, bands at 8 k-points): 19 s on 4 vCPUs (Intel Xeon).", "s-dftd3, D3 dispersion energies at several volumes (12 atoms): 1 s on 4 vCPUs (Intel Xeon).", "Together these used 9.3 vCPU-minutes."]}}